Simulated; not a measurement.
{"formula": "PtAg2Au4", "space_group": "C2/m", "property": "electric field gradients and quadrupole couplings", "method": {"name": "r²SCAN", "program": "dft", "known_error": "These runs use's own PAW data, which differ from the ground state's."}, "notes": ["The gradients are for atoms at rest. Vzz is the tensor's principal value of largest size. A coupling is the size of eQVzz/h, for the isotope's tabulated quadrupole moment Q (Stone, IAEA, INDC(NDS)-0833, 2021). A site's number counts its element's sites in the structure's order.", "Spin–orbit coupling is left out, which can move the gradients at and beside Pt and Au. In our tests it moved some heavy elements' by next to nothing, and Bi's in Bi₂Se₃ by over half.", "We haven't compared a gradient at Pt with measurement, so the known error doesn't cover it."], "caution": "Some of these results are doubtful; see the notes after them.", "values": {"sites": {"Pt": {"Vzz_1e21_V_per_m2": 2.81, "asymmetry": 0.2}, "Ag": {"Vzz_1e21_V_per_m2": -5.22, "asymmetry": 0.44}, "Au1": {"Vzz_1e21_V_per_m2": 7.63, "asymmetry": 1.0, "isotope": "197Au", "quadrupole_coupling_size_MHz": 101, "highest_NQR_line_MHz": 58.2}, "Au2": {"Vzz_1e21_V_per_m2": 12.3, "asymmetry": 0.02, "Vzz_axis": "at 74° to its shortest bond (to Pt)", "isotope": "197Au", "quadrupole_coupling_size_MHz": 162, "highest_NQR_line_MHz": 81.1}}}, "structure": {"cell": {"a": 14.3, "b": 2.813, "c": 6.91, "beta": 117.25}, "sites": [["Pt", "2a", 0, 0, 0], ["Ag", "4i", 0.2218, 0, 0.1674], ["Au", "4i", 0.0861, 0, 0.7168], ["Au", "4i", 0.3797, 0, 0.6134]], "relaxed_in": "r²SCAN", "starting_structure": "a calculated one from the Alexandria database"}, "ground_state": {"method": "r²SCAN", "program": "dft", "energy_above_hull_meV_per_atom": 78, "magnetic_order": "none"}, "notes_on_the_results": {"notes": ["By Löwdin's projections in the DFT code, Au1's d orbitals hold 9.77 electrons, and dxy + dx²−y² − (dxz + dyz)/2 − dz² is −0.02, with z along the axis of Vzz; Au2's d orbitals hold 9.76 electrons, and dxy + dx²−y² − (dxz + dyz)/2 − dz² is −0.05, with z along the axis of Vzz. These counts move charge from anions to cations, so they compare only between sites with like neighbours, and to about 0.03 electron. A positive imbalance makes Vzz more positive, but uneven p orbitals, which aren't counted, often outweigh it.", "The gradient at Pt is what is left of large parts that cancel.", "The gradient at Au1 and Au2 is less sure than the known error says. Those of linear gold(I) were 11 to 38% too small, and those of square-planar gold(III) up to 1.9 mm/s off, most of all where the measured one is near zero.", "At Pt and Ag, a coarser mesh of k-points may change the gradient by up to a quarter, or by 0.04 × 10²¹ V/m² where it is small.", "Where the asymmetry is near 1, Vzz's sign and axis say little."]}, "run_times": {"this_property": ["r²SCAN single point with electric field gradients (7 atoms, 3,600 k-points): 28 s on 16 vCPUs (Intel Xeon).", "r²SCAN single point with electric field gradients on a coarser k-mesh as a check (7 atoms, 1,568 k-points): 46 s on 4 vCPUs (Intel Xeon).", "r²SCAN single point (7 atoms, 756 k-points): 19 s on 16 vCPUs (Intel Xeon).", "Together these used 16 vCPU-minutes."]}}